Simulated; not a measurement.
{"formula": "BaGeO3", "space_group": "C2/c", "property": "relaxed structure and formation energy", "method": {"name": "r²SCAN", "program": "dft", "known_error": "On oxides and halides in our tests, it missed measured formation enthalpies by 0.07 eV per atom and volumes by 1% on average. Its competing phases and elements may have used any of our builds. Put on one zero, their energies agreed within 0.13 meV per atom in nine of ten, but about one magnetic run in fifty ended in another state."}, "notes": ["The hull is built from a list of measured and predicted phases of these elements, in the same method. Most of those were relaxed by a learned potential and then loosely by DFT, which in a few left the potential's cell as it was.", "A label such as Ba1 counts that element's sites, in the structure's order.", "The formation energy is relative to bcc Ba, diamond Ge and O₂ molecules.", "The gap in r²SCAN is typically 20 to 30% too narrow, by our tests."], "caution": "Some of these results are doubtful; see the notes after them.", "values": {"formation_energy_eV_per_atom": -2.439, "energy_above_hull_meV_per_atom": 63, "cohesive_energy_eV_per_atom": 5.33, "band_gap_eV": 4.07, "gap_is_direct": false, "least_direct_gap_eV": 4.2, "density_g_per_cm3": 5.18, "volume_Å3_per_atom": 16.53, "magnetic_order": "none", "dimensions_of_bonding": 3, "is_polar": false, "nearest_neighbours_Å": {"Ge–O": 1.71, "Ba–O": 2.64}, "neighbours": {"Ba1": "8 O at 2.64 to 2.95 Å [distorted BaO₈ cube]", "Ba2": "8 O at 2.70 to 3.12 Å [2 more O at 3.63 Å]", "Ge": "4 O (1 at 1.71, 1 at 1.73 and 2 at 1.81 Å) [GeO₄ tetrahedron, angles 97 to 122°]", "O1": "1 Ge at 1.73 Å and 4 Ba at 2.81 to 2.95 Å", "O2": "1 Ge at 1.71 Å and 3 Ba (1 at 2.64, 1 at 2.78 and 1 at 3.12 Å)", "O3": "2 Ge at 1.81 Å (131° apart) and 1 Ba at 2.70 Å"}, "shortest_distances_of_other_pairs_Å": {"Ge–Ge": 3.28, "Ba–Ba": 3.57, "Ba–Ge": 3.65}, "lowest_mixture_of_other_formulas": [{"formula": "Ba2GeO4", "space_group": "P2_1/c", "share_of_atoms": 0.6, "formation_energy_eV_per_atom": -2.717, "structure_is_from": "the Materials Project"}, {"formula": "BaGe4O9", "space_group": "P321", "share_of_atoms": 0.4, "formation_energy_eV_per_atom": -2.097, "structure_is_from": "the Materials Project"}], "energy_above_that_mixture_meV_per_atom": 31}, "measured": ["Measured on BaGeO3 (hexagonal): density 4.73 g/cm³."], "structure": {"cell": {"a": 11.072, "b": 11.688, "c": 5.11, "beta": 90.92}, "sites": [["Ba", "4e", 0, 0.1099, 0.25], ["Ba", "4e", 0, 0.6773, 0.25], ["Ge", "8f", 0.225, 0.4117, 0.2769], ["O", "8f", 0.1202, 0.1026, 0.7391], ["O", "8f", 0.1303, 0.2986, 0.2168], ["O", "8f", 0.1791, 0.4629, 0.5938]], "relaxed_in": "r²SCAN", "before_relaxation": {"source": "a guess, made by putting other elements into another crystal's structure, and relaxing or resizing it with learned potentials", "space_group": "C2/c", "cell": {"a": 10.982, "b": 11.282, "c": 5.373, "beta": 94}, "sites": [["Ba", "4e", 0, 0.107, 0.25], ["Ba", "4e", 0, 0.6783, 0.25], ["Ge", "8f", 0.2208, 0.412, 0.2652], ["O", "8f", 0.1226, 0.1005, 0.7173], ["O", "8f", 0.1335, 0.2899, 0.1945], ["O", "8f", 0.1682, 0.4698, 0.554]]}}, "notes_on_the_results": {"notes": ["DFT reaches this structure both by itself and after a learned potential has taken the relaxation's first steps. No distortion of lower symmetry was looked for, except any that an order of spins or orbitals brings, so the crystal may be unstable against one.", "Through its 8 O, Ba1 shares faces with 4 Ba, edges with 3 Ba, and corners with 8 Ge. Through its 8 O, Ba2 shares faces with 2 Ba, edges with 3 Ba and 2 Ge, and corners with 6 Ge. Through its 4 O, Ge shares an edge with 1 Ba, and corners with 7 Ba and 2 Ge (Ge–O–Ge 131°).", "The crystal lies 63 meV per atom above another structure of this formula, one from OQMD in space group C2/c too but with its atoms arranged differently. That structure has a formation energy of −2.502 eV per atom and 18.3 Å³ per atom, and is listed with 30 atoms in its primitive cell. On its own mesh of k-points, that structure's gap is 4.3 eV in r²SCAN.", "Another structure of this formula, one from the Materials Project in space group P2_12_12_1, lies 48 meV per atom below the crystal.", "No moments survive from a start with parallel spins.", "The band gap is indirect, from the zone-boundary point k = (0, 1, 0) to Γ. The least direct gap lies at Γ. Here k is in the reciprocal axes of the conventional cell."]}, "run_times": {"relaxation_and_ground_state": ["The learned potential PET-MAD, first guess at the structure, which DFT may not use (20 atoms): 15 s on 4 vCPUs (Intel Xeon).", "r²SCAN single point, 2 runs (20 atoms, spin-polarised): 18 s (24 k-points) and 19 s (30 k-points) on 4 vCPUs (AMD EPYC).", "r²SCAN single point (20 atoms, 135 k-points): 12 s on 16 vCPUs (AMD EPYC).", "r²SCAN relaxation, 3 runs (20 atoms, 24 k-points): from 10 s (6 steps) to 13 s (7 steps) on 16 vCPUs (AMD EPYC), summing to 34 s.", "r²SCAN single point with band energies (20 atoms, 24 k-points, bands at 82 k-points): 13 s on 16 vCPUs (AMD EPYC).", "r²SCAN single point with band energies (20 atoms, 24 k-points, bands at 10 k-points): 15 s on 4 vCPUs (AMD EPYC).", "Together these used 20 vCPU-minutes."]}}